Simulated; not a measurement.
{"formula": "Nb2RhAu", "space_group": "P4/mmm", "property": "plasma frequency and Fermi velocity", "method": {"name": "r²SCAN", "program": "The DFT code and BoltzTraP2 26.3.1", "known_error": "In our tests on 28 metals, its plasma frequencies missed the measured ones by 13% in the median and were mostly too high, most of all in the magnets Fe and FeSn, at 1.7 and 2.6 times the measured."}, "notes": ["BoltzTraP2 interpolated the bands from 693 irreducible k-points. The sums over the Fermi surface are at 300 K, without spin–orbit coupling. The plasma frequency is Drude's, unscreened. All electrons are taken to have one mean free path λ, which isn't calculated. Correlations that make electrons heavier are left out."], "values": {"plasma_frequency_eV": 6.07, "rms_fermi_velocity_1e5_m_per_s": 6.12, "resistivity_times_mean_free_path_1e-16_ohm_m2": 8.68, "lowest_plasma_frequency_eV": 5.9, "highest_plasma_frequency_eV": 6.15, "resistivity_times_mean_free_path_along_best_axis_1e-16_ohm_m2": 8.44, "resistivity_times_mean_free_path_along_worst_axis_1e-16_ohm_m2": 9.19}, "structure": {"cell": {"a": 3.979, "c": 4.122}, "sites": [["Nb", "2e", 0, 0.5, 0.5], ["Rh", "1a", 0, 0, 0], ["Au", "1c", 0.5, 0.5, 0]], "relaxed_in": "r²SCAN", "starting_structure": "a calculated one from the Alexandria database"}, "ground_state": {"method": "r²SCAN", "program": "dft", "energy_above_hull_meV_per_atom": 1, "magnetic_order": "none"}, "notes_on_the_results": {"notes": ["The plasma frequency is 6.15 eV in the ab plane and 5.90 along c, with a root mean square of 6.07. On their own k-mesh, these sums have 0.61 states per eV and atom at the Fermi level.", "The resistivity times λ is 8.44 × 10⁻¹⁶ Ω m² in the ab plane and 9.19 along c, with a harmonic mean of 8.68."]}, "run_times": {"this_property": ["r²SCAN single point with band energies, 5 runs (4 atoms, 686 k-points): from 9 s (bands at 115 k-points) to 15 s (bands at 320 k-points) on 4 vCPUs (AMD EPYC), summing to 65 s.", "BoltzTraP2, band interpolation and Boltzmann transport, 3 runs (4 atoms, 5 bands): from 8 s (115 irreducible k-points) to 13 s (693 irreducible k-points) on 4 vCPUs (AMD EPYC), summing to 31 s.", "Together these used 6.4 vCPU-minutes."]}}